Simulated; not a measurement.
{"formula": "V5FeRu4", "space_group": "P4/mmm", "property": "magnetocrystalline anisotropy and orbital moments", "method": {"name": "r²SCAN with spin–orbit coupling, in the projected form, by second variation, summed by tetrahedra", "program": "dft", "known_error": "On 20 ferromagnetic metals in our tests, given their measured structures and orders, it had the measured easy direction for 16 and the anisotropy constant within a factor of two for 10, but another order can reverse its sign. r²SCAN has no unique form for spins that can tilt. On 60 random magnets with small cells, in the DFT code but with smearing, older PAW data and coarser k-meshes, the spin–orbit part in its multicollinear form, which we trust less, differed from the projected form's by a median of 21%, and had the other sign for 6. In the projected form, second variation came within 10% of self-consistent runs for 56 of the 58 of those that had both."}, "notes": ["The anisotropy is for 0 K, and includes the dipolar energy. We haven't tested the orbital moments against measurements.", "The remaining notes are on the crystal's structure and ground state.", "r²SCAN puts the magnetic metals Cr, Fe and Co too low in energy beside many of their compounds, so one that has been made can seem unstable, most of all where that element is among its competing phases.", "r²SCAN can give a metal moments that are too large, or that the real one lacks, and can choose the wrong order."], "caution": "Some of these results are doubtful; see the notes after them.", "structure": {"cell": {"a": 2.98, "c": 14.867}, "sites": [["V", "1a", 0, 0, 0], ["V", "2g", 0, 0, 0.2028], ["V", "2g", 0, 0, 0.4056], ["Fe", "1d", 0.5, 0.5, 0.5], ["Ru", "2h", 0.5, 0.5, 0.1011], ["Ru", "2h", 0.5, 0.5, 0.305]], "relaxed_in": "r²SCAN", "starting_structure": "a calculated one from the Alexandria database"}, "values": {"anisotropy_constant_MJ_per_m3": -0.036, "anisotropy_energy_meV_per_magnetic_atom": -0.0049, "easy_plane_at_right_angles_to": "c", "direction_is_clear_of_the_k_point_error": false, "spin_magnetisation_T": 0.1, "orbital_moments_μB": {"spins along c": {"V1": -0.006, "V2": -0.005, "V3": -0.009, "Fe": 0.037, "Ru1": 0.015, "Ru2": 0.012}, "spins along a": {"V1": -0.005, "V2": -0.006, "V3": -0.013, "Fe": 0.038, "Ru1": 0.015, "Ru2": 0.013}}}, "ground_state": {"method": "r²SCAN", "program": "dft", "energy_above_hull_meV_per_atom": 55, "magnetic_order": "ferrimagnetic"}, "notes_on_the_results": {"notes": ["In the calculated order, spins are opposed in all of the Fe–V3 pairs at 2.53 Å and in none of the V3–V3 pairs at 2.81 Å. An element's sites are numbered as they come in the structure. The real crystal's pattern can be another.", "Spin–orbit coupling is added to the collinear state by second variation. In r²SCAN the spin moments within atomic spheres are V1 0.92, V2 0.88, V3 0.53, Fe −2.35, Ru1 −0.21, Ru2 −0.18 μB. The magnetic atoms are taken to be those of V1, V2, V3 and Fe.", "The spins come out lying in the plane at right angles to c. Along c they cost 0.0049 meV per magnetic atom more, so K = −0.0359 MJ/m³, to within about 0.0313 from the k-points and how they are summed. K is too near its error, so which direction is easier isn't settled.", "In meV per magnetic atom, the energy along a less that along c is made of −0.0001 from spin–orbit coupling in second variation with smearing, +0.0044 from removing the smearing and −0.0092 from the dipolar fields between the atoms (without a sample's shape). Half the change in each element's spin–orbit energy is V +0.0017, Fe −0.0033, Ru +0.0008. That splits what two elements cause together equally between them, and would add up to the first part if second order were exact. Here the shares add up to −0.0009, which is far from it, so they are at best a rough guide to which element causes the anisotropy.", "Orbital moments are means over a site's atoms, projected on orthogonalised (Löwdin) atomic orbitals, in second variation, and positive where parallel to the atom's spin.", "The anisotropy field 2|K|/M would be 0.93 T, but no field, magnetic hardness or energy product is given as a value, since K's sign isn't settled.", "The elements' parts nearly cancel, so second variation may be far off a self-consistent result.", "The dipolar part is summed over the spin density of the run without spin–orbit coupling. It leaves out each atom's field on itself, taking an atom to be all the points that lie nearest to it.", "In its projected form, r²SCAN sees the spin density only along the direction that is being tested, so a tilt of the spins away from that direction has no exchange field.", "By the DFT code's own check, second variation's spin–orbit part may be off even in sign, through terms of higher order in the coupling or too coarse a k-mesh.", "The finest k-mesh has 4,056 points. The directions' energies are summed on it by tetrahedra, which have no smearing but converge more slowly with the k-mesh. The density, the spin and orbital moments and the elements' shares have a Gaussian smearing of 0.1 eV. The PAW data and the cutoff, of 561 eV, are the defaults of the DFT code."]}, "run_times": {"this_property": ["r²SCAN single point (10 atoms, 507 k-points, spin-polarised): 42 s on 4 vCPUs (Intel Xeon).", "NumPy and SciPy, dipolar sum over the spin density: 8 s on 4 vCPUs (Intel Xeon).", "r²SCAN single point with force-theorem magnetic anisotropy, continued from the converged state (10 atoms, 507 k-points, 4,056-point k-mesh for the non-self-consistent bands, spin-polarised): 8.3 min on 4 vCPUs (Intel Xeon).", "Together these used 36 vCPU-minutes."]}}